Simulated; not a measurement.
{"material": "amorphous SiO₂/largely crystalline HfO₂ with an oxide layer of 50% Al and 50% Dy, at 3.6×10¹⁴ cations/cm²", "family": "thinner and thicker dipole layers between amorphous silica and largely crystalline hafnia", "design": {"dopant": "Al", "codopant": "Dy", "share": 50, "cations": 4}, "added_cations_1e14_per_cm2": {"Al": 1.81, "Dy": 1.81}, "method": "Learned potentials made this structure. NEP89 quenched the two films, and PET-MAD relaxed them, and then, with every mass set to 25 u, melted the middle of the stack at 5000 K, held it at 3200 K for 4.5 ps, cooled it to 1400 K in 9 ps and then to 100 K, and relaxed it. r²SCAN in our DFT code at 500 eV (PAW, Γ point, dipole correction) then relaxed it for up to 12 steps, towards 0.12 eV/Å. Atoms tagged 0 stayed where the potentials put them, and those tagged 2 moved as one body. The undoped stacks' and crystalline oxides' values were calculated beforehand in our DFT code, with the same PAW files. A threshold shift is the vacuum step of a blank, which is the same stack with a layer of HfO₂, less this stack's. The learned potential is poor for open 4f shells, so it melted Y in place of Dy, and only the DFT relaxation tells the two apart. There Dy is trivalent, with its 4f electrons held in the core, so their levels are left out of the gap. The blank's layer has as many cations as this one. What HSE06 adds to the blank is taken from a blank with eight. No cell was tested for whether bonds still join the silica to the hafnia.", "check_against_measurements": "At this dose the method failed its check. With La, Al and Y, mean shifts from the blank were 0.165 V off, where predicting no shift gives 0.166, though the three came out in the measured order. From the stack with no layer, which wasn't the check's zero, they were 0.05 V off. The measured values were interpolated or scaled from other doses, and the other elements and quantities are unchecked at this one. Measured with Al alone, in other stacks: +40 mV for each 10¹⁴/cm² (Suarez-Segovia et al., IEEE Electron Device Letters), and +0.12 V for 0.56 nm of its oxide (Zheng et al., IEEE Transactions on Electron Devices, 2022). Measured with Dy alone, in other stacks: about −0.25 V from a 1 nm cap, of which an unknown share reached the interface (Van Elshocht et al., Journal of Vacuum Science and Technology B 27, 209, 2009).", "limits": "There is no silicon channel, gate metal or fixed charge, and the layer was put at the interface by hand. The potentials have no explicit long-range electrostatics. PET-MAD's energies favour large dipoles more than r²SCAN's do, so it probably exaggerates differences between layers. The slab's free faces can set its gap. The melt's height is fixed by an assumed volume for each oxide, which the added thickness mostly repeats.", "note": "This is one small glass. Its step scatters from glass to glass by 0.6 to 1.2 V, depending on the layer, so only the mean of many is a prediction. A state's shares are as our DFT code divides it among the atoms, and another division would give other shares.", "caution": "Some of these results are doubtful; see the notes after them.", "zero_of_the_shifts": "The blank only adds HfO₂ to HfO₂, which should shift nothing, yet its vacuum step lies 0.21 ± 0.05 V from that of the stack with no layer, for an unknown cause. So the zero of these shifts is unsure by about that much, and those from the blank were mostly more negative than the measured ones. This layer's mean shift is negative from the blank and positive from the stack with no layer, so the calculation doesn't show which way it moves a threshold.", "threshold_shift_of_all_cells_V": {"mean": -0.112, "standard_error": 0.088, "cells": 124, "mean_from_the_stack_with_no_layer": 0.103}, "r2SCAN": {"vacuum_step_hafnia_less_silica_eV": -2.234, "slab_gap_eV": 4.13, "highest_filled_state_shares": {"Si": 0.03, "O": 0.96, "Hf": 0.01, "Al": 0.01, "Dy": 0.0}, "lowest_empty_state_shares": {"Si": 0.0, "O": 0.39, "Hf": 0.61, "Al": 0.0, "Dy": 0.0}, "threshold_shift_V": 0.675, "largest_force_left_eV_per_angstrom": 0.082, "dopants": {"Al": {"effective_coordination_number": 4.14, "oxygen_bond_angstrom": 1.81, "share_of_its_oxygens_on_Si": 0.78, "share_of_its_oxygens_on_Hf": 0.44}, "Dy": {"effective_coordination_number": 5.95, "oxygen_bond_angstrom": 2.265, "share_of_its_oxygens_on_Si": 0.42, "share_of_its_oxygens_on_Hf": 0.75}}, "Si_O_Si_bridges": 42, "oxygens_on_one_Si": 13, "O_O_bonds": 0}, "structure_from_the_learned_potentials": {"cell_angstrom": [10.5, 10.5, 28.0], "elements": "Si O Si O Si O Si Si O O O Si O Si O O O Si O O O O Si O Si O O O O Si O O O O O O Si Si Si Si Si O O O O O Si O O O O O O O O O Si O O O Si Si O O O Si O Si O O Si Si O O Hf Hf O O Hf O Hf O O O O Hf Hf O Hf O Hf O O Hf O O O O O Hf O Hf O O O O Hf O O O O Hf O O Hf O O Hf Hf O O Hf O Hf Hf O Hf O O O Hf O O O Hf O O O O O O Hf Hf O O O Al O Dy Dy O O O Al", "tags": "0101000011111101111111011001100100101110100001111000001000010100110100101212211221211221122211122111212111112212111122111222121212212212221212221111111111", "positions_angstrom": [[3.743, 9.258, 7.44], [5.764, 3.529, 10.802], [0.996, 9.025, 6.598], [3.825, 2.015, 11.209], [5.669, 6.847, 7.606], [3.729, 0.395, 7.653], [1.188, 6.043, 6.279], [9.689, 3.949, 6.048], [8.112, 9.068, 13.324], [3.384, 10.261, 12.536], [0.804, 5.837, 14.592], [8.718, 1.419, 9.504], [0.939, 9.077, 10.718], [1.857, 5.245, 10.642], [6.398, 7.084, 9.031], [9.396, 6.731, 17.26], [1.685, 5.01, 12.251], [7.612, 6.16, 14.91], [0.468, 4.626, 10.01], [9.322, 0.314, 10.542], [2.157, 8.722, 14.266], [1.975, 1.839, 13.162], [3.985, 4.706, 6.4], [0.095, 0.302, 12.785], [1.271, 4.511, 13.749], [5.349, 4.508, 5.475], [6.988, 3.467, 7.308], [8.418, 2.788, 10.336], [4.029, 3.046, 16.767], [10.188, 5.199, 8.713], [9.614, 4.097, 7.675], [8.084, 7.719, 11.018], [8.946, 6.193, 8.998], [3.477, 3.138, 6.639], [3.68, 0.708, 14.945], [4.702, 2.614, 8.72], [7.32, 3.677, 11.217], [8.608, 7.712, 12.565], [4.332, 3.182, 10.205], [4.295, 1.884, 7.336], [0.248, 1.57, 13.874], [2.595, 9.152, 6.291], [4.532, 5.652, 7.651], [8.241, 4.316, 5.342], [0.747, 9.041, 8.209], [3.198, 4.386, 10.19], [3.44, 9.711, 14.108], [6.907, 10.121, 16.254], [1.894, 6.82, 10.143], [8.18, 1.117, 6.304], [0.695, 7.567, 5.932], [9.844, 1.242, 8.313], [0.072, 10.287, 6.11], [0.232, 5.026, 5.461], [1.534, 0.978, 10.781], [2.716, 5.594, 5.875], [6.854, 4.629, 6.157], [5.634, 1.477, 6.524], [7.288, 1.22, 8.715], [7.516, 5.235, 10.824], [9.772, 1.103, 6.662], [0.284, 10.497, 11.176], [5.046, 8.304, 7.103], [3.22, 8.6, 8.833], [7.51, 3.33, 12.764], [7.682, 6.565, 9.952], [6.85, 6.189, 6.667], [1.691, 8.339, 9.467], [0.929, 5.877, 7.89], [10.278, 2.436, 5.864], [2.717, 1.101, 11.89], [7.044, 1.832, 7.219], [4.313, 9.786, 17.139], [3.029, 3.066, 20.645], [8.59, 9.696, 15.098], [1.78, 6.558, 22.231], [5.884, 4.813, 22.655], [1.742, 8.285, 18.843], [2.881, 9.994, 18.548], [0.634, 4.809, 22.658], [1.781, 3.06, 22.231], [4.197, 1.332, 18.921], [8.279, 3.06, 20.646], [6.931, 1.254, 18.562], [9.398, 10.147, 17.096], [9.692, 8.308, 21.127], [7.031, 3.061, 22.232], [7.882, 6.459, 13.356], [2.916, 2.959, 18.537], [0.636, 8.309, 22.652], [4.443, 8.312, 21.127], [5.558, 10.062, 20.842], [3.94, 4.795, 18.859], [5.379, 4.655, 16.873], [9.374, 2.95, 16.848], [0.636, 1.311, 22.654], [8.278, 6.564, 20.645], [9.44, 1.408, 18.978], [1.263, 3.461, 17.516], [5.538, 8.403, 16.345], [3.077, 4.814, 22.604], [7.997, 6.649, 18.607], [0.306, 6.557, 20.842], [6.726, 2.996, 16.63], [9.202, 1.139, 14.596], [1.408, 6.336, 17.35], [7.98, 10.051, 18.523], [9.418, 8.418, 19.052], [0.308, 3.061, 20.841], [3.027, 10.06, 20.644], [6.895, 8.307, 18.279], [9.693, 4.809, 21.128], [1.716, 1.302, 18.79], [6.824, 4.981, 18.274], [0.311, 1.348, 17.364], [4.74, 8.85, 14.597], [8.328, 1.314, 22.603], [1.779, 10.059, 22.229], [0.264, 8.322, 17.436], [1.396, 10.037, 17.124], [0.004, 3.29, 13.742], [9.693, 1.311, 21.128], [5.885, 1.311, 22.657], [7.029, 6.561, 22.23], [8.05, 3.01, 18.387], [3.078, 8.311, 22.602], [3.095, 6.721, 18.507], [3.077, 1.312, 22.597], [4.199, 8.285, 19.103], [8.325, 4.812, 22.6], [4.443, 4.812, 21.128], [9.406, 4.736, 18.857], [8.328, 8.311, 22.604], [8.277, 10.062, 20.646], [10.397, 4.963, 16.942], [5.557, 3.061, 20.843], [3.028, 6.561, 20.645], [5.886, 8.314, 22.654], [1.055, 1.537, 15.366], [0.304, 10.06, 20.842], [8.803, 5.148, 15.464], [4.445, 1.311, 21.126], [7.031, 10.061, 22.232], [5.557, 6.563, 20.84], [7.358, 7.575, 15.676], [10.204, 7.597, 12.718], [0.739, 7.643, 14.127], [10.207, 8.441, 15.371], [5.363, 1.198, 16.932], [8.156, 3.162, 14.746], [6.287, 5.22, 15.179], [2.505, 3.873, 14.591], [4.572, 6.619, 16.965], [2.674, 2.154, 14.822]]}, "structure_after_r2SCAN": {"cell_angstrom": [10.5, 10.5, 28.0], "elements": "Si O Si O Si O Si Si O O O Si O Si O O O Si O O O O Si O Si O O O O Si O O O O O O Si Si Si Si Si O O O O O Si O O O O O O O O O Si O O O Si Si O O O Si O Si O O Si Si O O Hf Hf O O Hf O Hf O O O O Hf Hf O Hf O Hf O O Hf O O O O O Hf O Hf O O O O Hf O O O O Hf O O Hf O O Hf Hf O O Hf O Hf Hf O Hf O O O Hf O O O Hf O O O O O O Hf Hf O O O Al O Dy Dy O O O Al", "tags": "0101000011111101111111011001100100101110100001111000001000010100110100101212211221211221122211122111212111112212111122111222121212212212221212221111111111", "positions_angstrom": [[3.743, 9.258, 7.44], [5.781, 3.873, 10.559], [0.996, 9.025, 6.598], [3.908, 2.303, 11.224], [5.669, 6.847, 7.606], [3.729, 0.395, 7.653], [1.188, 6.043, 6.279], [9.689, 3.949, 6.048], [8.146, 9.374, 13.098], [3.35, 10.523, 12.398], [0.71, 6.107, 14.478], [8.713, 1.513, 9.481], [1.057, 9.332, 10.681], [1.844, 5.373, 10.556], [6.398, 7.084, 9.031], [9.372, 7.03, 16.988], [1.722, 5.271, 12.17], [7.536, 6.441, 14.677], [0.47, 4.655, 10.017], [9.365, 0.519, 10.6], [2.183, 8.963, 14.149], [2.025, 2.189, 13.075], [3.985, 4.706, 6.4], [0.248, 0.526, 12.751], [1.255, 4.796, 13.634], [5.349, 4.508, 5.475], [6.988, 3.467, 7.308], [8.391, 2.948, 10.196], [3.892, 3.25, 16.401], [10.188, 5.199, 8.713], [9.614, 4.097, 7.675], [8.133, 7.938, 10.831], [8.946, 6.193, 8.998], [3.477, 3.138, 6.639], [3.691, 0.991, 14.773], [4.702, 2.614, 8.72], [7.306, 3.837, 11.089], [8.637, 7.998, 12.373], [4.345, 3.382, 10.104], [4.295, 1.884, 7.336], [0.355, 1.87, 13.755], [2.595, 9.152, 6.291], [4.532, 5.652, 7.651], [8.241, 4.316, 5.342], [0.747, 9.041, 8.209], [3.178, 4.547, 10.064], [3.442, 9.989, 13.957], [6.9, 10.42, 16.023], [1.788, 6.946, 10.119], [8.18, 1.117, 6.304], [0.695, 7.567, 5.932], [9.844, 1.242, 8.313], [0.072, 10.287, 6.11], [0.232, 5.026, 5.461], [1.558, 1.287, 10.698], [2.716, 5.594, 5.875], [6.854, 4.629, 6.157], [5.634, 1.477, 6.524], [7.288, 1.22, 8.715], [7.624, 5.409, 10.923], [9.772, 1.103, 6.662], [0.374, 10.735, 11.13], [5.046, 8.304, 7.103], [3.22, 8.6, 8.833], [7.385, 3.363, 12.611], [7.714, 6.662, 9.926], [6.85, 6.189, 6.667], [1.693, 8.451, 9.465], [0.929, 5.877, 7.89], [10.278, 2.436, 5.864], [2.74, 1.407, 11.812], [7.044, 1.832, 7.219], [4.281, 10.06, 16.892], [2.928, 3.383, 20.355], [8.601, 10.011, 14.866], [1.68, 6.875, 21.941], [5.783, 5.13, 22.365], [1.689, 8.593, 18.597], [2.828, 10.301, 18.265], [0.533, 5.126, 22.368], [1.68, 3.377, 21.941], [4.132, 1.642, 18.626], [8.178, 3.377, 20.356], [6.863, 1.578, 18.279], [9.366, 10.446, 16.868], [9.592, 8.625, 20.837], [6.93, 3.378, 21.942], [7.867, 6.782, 13.16], [2.836, 3.26, 18.256], [0.536, 8.626, 22.362], [4.342, 8.629, 20.837], [5.457, 10.379, 20.552], [3.88, 5.077, 18.547], [5.281, 4.947, 16.549], [9.322, 3.254, 16.61], [0.535, 1.628, 22.364], [8.177, 6.88, 20.355], [9.35, 1.722, 18.719], [1.186, 3.826, 17.317], [5.516, 8.671, 16.13], [2.976, 5.131, 22.313], [7.94, 6.944, 18.303], [0.206, 6.874, 20.552], [6.639, 3.306, 16.34], [9.289, 1.43, 14.449], [1.363, 6.672, 17.078], [7.896, 10.368, 18.24], [9.332, 8.717, 18.775], [0.208, 3.378, 20.551], [2.926, 10.377, 20.354], [6.825, 8.613, 18.028], [9.593, 5.126, 20.838], [1.65, 1.612, 18.533], [6.731, 5.306, 17.935], [0.234, 1.644, 17.137], [4.77, 9.135, 14.37], [8.227, 1.631, 22.313], [1.679, 10.376, 21.938], [0.217, 8.629, 17.211], [1.346, 10.336, 16.876], [0.011, 3.58, 13.617], [9.593, 1.628, 20.838], [5.784, 1.628, 22.367], [6.928, 6.878, 21.94], [7.976, 3.343, 18.108], [2.977, 8.628, 22.312], [3.036, 7.022, 18.221], [2.976, 1.629, 22.306], [4.134, 8.579, 18.817], [8.224, 5.129, 22.31], [4.342, 5.129, 20.838], [9.288, 5.068, 18.597], [8.228, 8.628, 22.313], [8.177, 10.379, 20.356], [10.37, 5.3, 16.612], [5.456, 3.378, 20.553], [2.927, 6.878, 20.355], [5.785, 8.63, 22.364], [1.125, 1.897, 15.254], [0.204, 10.377, 20.552], [8.693, 5.405, 15.236], [4.344, 1.628, 20.836], [6.93, 10.378, 21.942], [5.456, 6.88, 20.55], [7.328, 7.831, 15.495], [10.227, 7.855, 12.544], [0.744, 7.934, 13.954], [10.186, 8.749, 15.144], [5.311, 1.464, 16.648], [8.146, 3.385, 14.549], [6.172, 5.549, 14.888], [2.499, 4.242, 14.488], [4.507, 6.909, 16.688], [2.775, 2.535, 14.785]]}, "notes_on_the_results": {"known_limit": "Where our DFT code holds a lanthanide's 4f shell in the core, it uses pslibrary's PAW files with an added f projector. That projector was set by agreement with VASP, so a repeat in VASP isn't wholly independent. "}, "run_times": ["melt and quench of 2 cells with the learned potential PET-MAD, 64 runs (154 atoms): 1,965 to 4,939 s each on 4 vCPUs (AMD EPYC, Intel Xeon).", "r²SCAN relaxation in our DFT code, 126 runs (154 atoms): 100 to 594 s each on 16 vCPUs (AMD EPYC, Intel Xeon).", "HSE06 single point in our DFT code, 4 runs (154 atoms): 413 to 609 s each on 16 vCPUs (AMD EPYC)."]}